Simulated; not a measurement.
{"formula": "Cu2InAlSe4", "space_group": "I-4", "property": "point defect", "of": {"defect": "Sn on In's site"}, "method": {"name": "DD-RSH-CAM supercell at one k-point, with the atoms held where r²SCAN left them after a search in PBEsol, and corrected for its size", "program": "VASP 6.6.1, with our DFT code for the band gap and the permittivities, and pydefect 0.10.1 for the correction", "known_error": "Seventeen donors' levels were 0.19 eV from measured ones on average, but the six deeper than 0.1 eV were 0.4 off and the worst 1.7."}, "notes": ["Charges from +1 to −1 were calculated, in a supercell of 48 atoms whose images lie 10.7 Å apart. There, at one mean-value k-point, away from Γ, VASP relaxed ten defect structures with PBEsol, and then, with r²SCAN, the best at each charge that the defect held. A relaxation stops, often at its first step in the second functional, once it is predicted to gain under 4 meV more in the first or 8 meV in the second, and that gain is counted. One that runs out of steps may have up to 50 meV left. The size correction (after Kumagai and Oba) uses a static permittivity of 10.8 to 11.3 by axis.", "Only the nearest neighbours are listed, so longer bonds may be left out.", "The remaining notes are on the crystal's structure and ground state.", "r²SCAN puts Cu's and Ag's filled d levels too high, so such a compound's gap is typically 0.6 to 1.1 eV too narrow, and can close."], "structure": {"cell": {"a": 5.697, "c": 11.364}, "sites": [["Cu", "2a", 0, 0, 0], ["Cu", "2c", 0, 0.5, 0.25], ["In", "2b", 0, 0, 0.5], ["Al", "2d", 0, 0.5, 0.75], ["Se", "8g", 0.2337, 0.2368, 0.8681]], "relaxed_in": "r²SCAN", "starting_structure": "a calculated one from the Materials Project"}, "values": {"host_band_gap_eV": 2.03, "stable_charges": [1, 0, -1], "transition_levels": [{"charges": "+1/0", "above_valence_band_eV": 1.49, "below_conduction_band_eV": 0.54}, {"charges": "0/-1", "above_valence_band_eV": 1.8, "below_conduction_band_eV": 0.24}]}, "ground_state": {"method": "r²SCAN", "program": "our DFT code", "energy_above_hull_meV_per_atom": 4, "magnetic_order": "none"}, "notes_on_the_results": {"notes": ["VASP then ran DD-RSH-CAM on three of the defect's structures and on the perfect cell, with the atoms held. Those are the states that were stable in r²SCAN or might become so, and the hybrid hasn't tested any other charge. The valence-band top is the perfect cell's highest level, moved by r²SCAN's step from its k-point to the true top, and the gap of 2.0 eV is DD-RSH-CAM's by our DFT code. DD-RSH-CAM's share of exact exchange falls from 100% at short range to 12% at long range, which is the inverse of the crystal's electronic permittivity, and is half way between at 0.4 Å. In our tests DD-RSH-CAM gives Cu₂O its measured gap, but makes those of CuCl, CuBr and CuI 0.5 to 0.8 eV too wide.", "As the Fermi level rises through the gap, the defect's charge goes from +1 to 0, then −1. (+1/0) lies 1.49 eV above the valence-band top and 0.54 eV below the conduction-band bottom. (0/−1) lies 1.80 eV above the valence-band top and 0.24 eV below the conduction-band bottom.", "Counting from the valence-band top, the study from r²SCAN's energies, in HSE06's gap of 1.5 eV, has (+1/0) at 1.08 eV; (0/−1) at 1.46 eV. That puts (+1/0) 0.39 eV and (0/−1) 0.00 eV below HSE06's conduction-band bottom.", "At a charge of +1, it has 4 Se at 2.60 Å, where In had 4 Se at 2.61 Å. At a charge of 0, with one unpaired electron and 85% of the atoms' spin on one Sn and four Se, it has 4 Se at 2.73 Å, where In had 4 Se at 2.61 Å. At a charge of −1, it has 4 Se at 2.84 Å, where In had 4 Se at 2.61 Å."]}, "run_times": {"this_property": ["Our DFT code, r²SCAN DFPT permittivity and Born charges with their ground state (8 atoms, 200 k-points, further k-points of its own for the field's response): 1.7 min on 16 vCPUs (AMD EPYC).", "Our DFT code, RPA@r²SCAN dielectric matrix at one q-point with its ground state (8 atoms, 4 k-points, 769 empty bands, 150 eV screening cutoff): 16 s on 16 vCPUs (Intel Xeon).", "Our DFT code, DD-RSH-CAM single point (8 atoms, 75 k-points): 52 s on 16 vCPUs (Intel Xeon).", "Our DFT code, r²SCAN single point (8 atoms, 4×4×4 k-mesh): 9 s on 4 vCPUs (Intel Xeon Platinum 8488C).", "Our DFT code, HSE06 single point (8 atoms, 75 k-points): 30 s on 16 vCPUs (Intel Xeon).", "Our DFT code, r²SCAN single point with band energies (8 atoms, 5×5×5 k-mesh, bands at 4 k-points): 11 s on 4 vCPUs (Intel Xeon 6975P-C).", "Our DFT code, r²SCAN DFPT Γ-point phonons, permittivity and Born charges with their ground state (8 atoms, 200 k-points, further k-points of its own for the field's response): 2.2 min on 16 vCPUs (AMD EPYC).", "pydefect, finite-size charge corrections, 18 runs: 1 to 2 s each on 4 vCPUs (AMD EPYC), summing to 31 s.", "Its runs, timed or not, include those on the perfect crystal, and the semilocal search for the defect's structures."]}}